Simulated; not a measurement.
{"formula": "Ca2SnO4", "space_group": "Pbam", "property": "point defect", "of": {"defect": "Cl on O's site", "site": ["O", "4g", 0.2274, 0.0483, 0]}, "method": {"name": "HSE06 supercell at one k-point, with the atoms relaxed from where r²SCAN left them after a search in PBEsol, and corrected for its size, with r²SCAN's changes of energy in a larger supercell of 224 atoms", "program": "VASP 6.6.1, with our DFT code for the band gap and the permittivities, and pydefect 0.10.1 for the correction", "known_error": "Twenty donors' levels were 0.13 eV from measured ones on average, but the eight deeper than 0.1 eV were 0.3 off and the worst 1.2; those tests had no larger supercell and no relaxation in the hybrid."}, "notes": ["Only the nearest neighbours are listed, so longer bonds may be left out. An element's sites are numbered in the order in which the structure lists them.", "The remaining notes are on the crystal's structure and ground state.", "The gap in r²SCAN is typically 20 to 30% too narrow, by our tests."], "caution": "Some of these results are doubtful; see the notes after them.", "values": {"host_band_gap_eV": 4.54, "stable_charges": null, "transition_levels": [{"charges": "+1/-1", "above_valence_band_eV": null, "below_conduction_band_eV": null}]}, "structure": {"cell": {"a": 5.743, "b": 9.717, "c": 3.266}, "sites": [["Ca", "4g", 0.0702, 0.3184, 0], ["Sn", "2b", 0, 0, 0.5], ["O", "4g", 0.2274, 0.0483, 0], ["O", "4h", 0.1357, 0.8073, 0.5]], "relaxed_in": "r²SCAN", "starting_structure": "a measured one from the Crystallography Open Database"}, "ground_state": {"method": "r²SCAN", "program": "our DFT code", "energy_above_hull_meV_per_atom": 0, "magnetic_order": "none"}, "notes_on_the_results": {"notes": ["Charges from +1 to −1 were calculated, in a supercell of 84 atoms whose images lie 11.3 Å apart. There, at one mean-value k-point, away from Γ, VASP relaxed 23 defect structures with PBEsol, and then, with r²SCAN, the best at each charge that the defect held. A relaxation stops, often at its first step in the second functional, once it is predicted to gain under 4 meV more in the first or 8 meV in the second, and that gain is counted. One that runs out of steps may have up to 50 meV left. The size correction (after Kumagai and Oba) uses a static permittivity of 10.6 to 12.8 by axis. Each of two sites of O had its own search through the charges. The numbers here are for the site O1, on which the defect costs least in r²SCAN, to within 0.05 eV, at a charge of 0.", "VASP then relaxed the perfect cell and three of the defect's structures in HSE06, on the same lattice. The perfect cell's atoms moved by up to 0.01 Å, which gained 0.03 eV, and the defect's structures were given the same moves beforehand. The valence-band top is the perfect cell's highest level, moved by r²SCAN's step from its k-point to the true top. The gap of 4.54 eV is HSE06's by our DFT code on r²SCAN's structure, plus the 0.04 eV by which relaxing widened it at the cell's k-point. These values leave out spin–orbit coupling, which hardly changes the ground state's gap.", "With r²SCAN, VASP also relaxed the states that are stable or nearly so in a larger supercell, of 224 atoms whose images lie 15.0 Å apart, and corrected them likewise. That changed their energies by −0.03 eV at +1, −0.02 eV at 0 and −0.21 eV at −1. HSE06 wasn't run in that cell, and its energies at those charges are given the same changes.", "As the Fermi level rises through the gap, the defect's charge seems to go from +1 to −1. (+1/−1) isn't settled: at a charge of 0, the study in r²SCAN, with self-interaction taken out, traps its electron, and the hybrid binds it less than that study does, and by under 0.6 eV if at all, starting from a structure from that study. Whatever that state's energy, the charges +1 and −1 cross 4.34 eV above the valence-band top and 0.19 eV below the conduction-band bottom, so the donor level is at least that deep. The charge of −1 may not be stable at all, since the state at a charge of 0 may lie lower.", "Counting from the valence-band top, the study from r²SCAN's energies, in HSE06's gap of 4.50 eV on r²SCAN's structure, has (+1/0) at 4.15 eV. That study's energy at a charge of 0 isn't plain r²SCAN's, whose self-interaction tends to spread a carrier. The trapped electron's energy is taken from its orbital, as calculated in the same structure without that carrier. Not all of that study's levels are settled.", "At a charge of +1, it has 3 Ca at 2.53 to 2.88 Å, 2 Sn at 2.60 Å and 6 O at 3.02 to 3.07 Å, where O had 2 Sn at 2.14 Å, 3 Ca at 2.36 to 2.78 Å and 5 O at 2.76 to 3.11 Å, and lies 0.3 Å off the site. At a charge of −1, it has 3 Ca at 2.55 to 2.86 Å, 2 Sn at 2.63 to 2.80 Å and 4 O at 2.93 to 3.10 Å, where O had 2 Sn at 2.14 Å, 3 Ca at 2.36 to 2.78 Å and 4 O at 2.89 to 3.28 Å, and lies 0.3 Å off the site, and one O atom has moved 1.5 Å away from the defect's site.", "The defect's own relaxation in HSE06 gained 0.00 eV at +1 and 0.16 eV at −1. With self-interaction taken out, the study in r²SCAN traps an electron 0.34 eV from the conduction-band bottom, at a charge of 0. Methods can differ by half an eV or more on such a carrier, even on one structure.", "The levels on the other site are only for information, and are from r²SCAN's energies in the first supercell, counted from HSE06's valence-band top. On O2 it costs 0.83 eV more in mid-gap, and has (+1/0) at 4.13 eV.", "These further numbers aren't settled. A state at a charge of 0 isn't counted, since a carrier is bound less than in r²SCAN with its self-interaction taken out. If it is counted, then by HSE06's own states, at +1, 0 and −1, (+1/0) lies 0.22 eV inside the conduction band.", "No starting structure put a second electron into the first one's distortion, so a state with two may lie lower than any here, which would deepen its level or add one.", "HSE06 often makes so wide a gap too narrow, by a few tenths of an eV or, in the widest, by over 2 eV, so levels may lie further from one edge or both than is given, and one just inside the true gap may be missed."]}, "run_times": {"this_property": ["Our DFT code, r²SCAN single point (14 atoms, 60 k-points): 6 s on 4 vCPUs (Intel Xeon 6975P-C).", "Our DFT code, HSE06 single point with band energies (14 atoms, 30 k-points, bands at 7 k-points): 50 s on 16 vCPUs (AMD EPYC).", "Our DFT code, r²SCAN single point with band energies (14 atoms, 135 k-points, bands at 4 k-points): 12 s on 4 vCPUs (AMD EPYC).", "Our DFT code, r²SCAN DFPT Γ-point phonons, permittivity and Born charges with their ground state (14 atoms, 60 k-points, further k-points of its own for the field's response): 73 s on 4 vCPUs (Intel Xeon).", "pydefect, finite-size charge corrections, 32 runs: 2 to 4 s each on 4 vCPUs, summing to 71 s.", "Its runs, timed or not, include those on the perfect crystal, and the semilocal search for the defect's structures."]}}